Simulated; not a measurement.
{"formula": "BaCoF4", "space_group": "I4/mcm", "property": "electric field gradients and quadrupole couplings", "method": {"name": "r²SCAN+U (U = 2.3 eV on Co)", "program": "dft", "known_error": "In our tests on 74 crystals, none a known magnet or with a U, 83 quadrupole couplings lay typically 10% from the measured ones, but small ones can be far off, and in four salts with nearly degenerate d orbitals Fe's Mössbauer splittings were mostly 1.6 to 3 times too large."}, "notes": ["The gradients are for atoms at rest. Vzz is the tensor's principal value of largest size. A coupling is the size of eQVzz/h, for the isotope's tabulated quadrupole moment Q (Stone, IAEA, INDC(NDS)-0833, 2021).", "The gradients are those of the magnetic state, whose order, uneven filling of the orbitals or slight distortion can give a site a gradient or an asymmetry that the structure's symmetry forbids. Where it makes a site's atoms differ, the largest is given. An NQR line leaves out the hyperfine field of that order, which would split it.", "The remaining notes are on the crystal's structure and ground state.", "In our tests on five chlorides and bromides, the gap in r²SCAN with a U was up to 1.5 eV too narrow. We have tested no fluoride, whose gap may be several eV too narrow.", "r²SCAN+U can choose the wrong magnetic order, or give one to a crystal that really has none."], "caution": "Some of these results are doubtful; see the notes after them.", "values": {"sites": {"Ba": {"Vzz_1e21_V_per_m2": 3.55, "asymmetry": 0.0, "isotope": "137Ba", "quadrupole_coupling_size_MHz": 20.3, "highest_NQR_line_MHz": 10.1}, "Co": {"Vzz_1e21_V_per_m2": -5.62, "asymmetry": 0.88, "Vzz_axis": "at right angles to c", "isotope": "59Co", "quadrupole_coupling_size_MHz": 57.0, "highest_NQR_line_MHz": 11.2}, "F": {"Vzz_1e21_V_per_m2": 5.9, "asymmetry": 0.32}}}, "structure": {"cell": {"a": 5.964, "c": 11.25}, "sites": [["Ba", "4a", 0, 0, 0.25], ["Co", "4d", 0, 0.5, 0], ["F", "16l", 0.1672, 0.6672, 0.12]], "relaxed_in": "r²SCAN+U (U = 2.3 eV on Co)", "starting_structure": "a calculated one from the Alexandria database"}, "ground_state": {"method": "r²SCAN+U", "program": "dft", "energy_above_hull_meV_per_atom": 111, "magnetic_order": "ferromagnetic", "kind_of_order_is_decided_in_this_method": false}, "notes_on_the_results": {"notes": ["By Löwdin's projections, Co's d orbitals hold 7.15 electrons, and dxy + dx²−y² − (dxz + dyz)/2 − dz² is +0.08, with z along the axis of Vzz. These counts move charge from anions to cations, so they compare only between sites with like neighbours, and to about 0.03 electron. A positive imbalance makes Vzz more positive, but uneven p orbitals, which aren't counted, often outweigh it.", "Where the asymmetry is near 1, Vzz's sign and axis say little.", "The remaining notes are on the crystal's structure and ground state.", "Another structure of this formula, a measured one (COD 4103704) in space group Cmc2_1, lies 109 meV per atom below the crystal.", "The magnetic order is undecided, since the lowest states are too close to rank with confidence.", "The gap depends on the order: in r²SCAN+U and on the same k-points, another state, with opposed spins and no net moment, has a gap that is 0.10 eV wider.", "The electrons with a U may settle in several states, and this is the lowest that a search found in this cell."]}, "run_times": {"this_property": ["r²SCAN+U single point with electric field gradients (12 atoms, 200 k-points, spin-polarised): 35 s on 4 vCPUs (AMD EPYC).", "r²SCAN+U single point (12 atoms, 200 k-points, spin-polarised): 39 s on 4 vCPUs (AMD EPYC).", "Together these used 4.9 vCPU-minutes."]}}